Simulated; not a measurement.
{"material": "amorphous SiO₂/largely crystalline HfO₂ with an oxide layer of 75% Ba and 25% Ca", "family": "dipole layers between amorphous silica and largely crystalline hafnia", "design": {"dopant": "Ca", "codopant": "Ba", "share": 75}, "added_cations_1e14_per_cm2": {"Ba": 5.44, "Ca": 1.81}, "method": "Learned potentials made this structure. NEP89 quenched the two films, and PET-MAD relaxed them, and then, with every mass set to 25 u, melted the middle of the stack at 5000 K, held it at 3200 K for 4.5 ps, cooled it to 1400 K in 9 ps and then to 100 K, and relaxed it. r²SCAN at 500 eV (PAW, Γ point, dipole correction) then relaxed it for up to 12 steps, towards 0.12 eV/Å. Atoms tagged 0 stayed where the potentials put them, and those tagged 2 moved as one body. The undoped stacks' and crystalline oxides' values were calculated beforehand in the DFT code, with the same PAW files. A threshold shift is the vacuum step of a blank, which is the same stack with a layer of HfO₂, less this stack's.", "check_against_measurements": "This method missed its check: for six elements, differences between mean shifts were 0.32 V off, where 0.25 was allowed and predicting no change gives 0.44. That supports a large change's direction, and not its size. The other quantities are unchecked. No measured shift was compared for Ba. No measured shift was compared for Ca.", "limits": "There is no silicon channel, gate metal or fixed charge, and the layer was put at the interface by hand. The potentials have no explicit long-range electrostatics. PET-MAD's energies favour large dipoles more than r²SCAN's do, so it probably exaggerates differences between layers. The slab's free faces can set its gap. The melt's height is fixed by an assumed volume for each oxide, which the added thickness mostly repeats.", "note": "This is one small glass. Its step scatters from glass to glass by 0.6 to 1.2 V, depending on the layer, so only the mean of many is a prediction. A state's shares are as the DFT code divides it among the atoms, and another division would give other shares.", "zero_of_the_shifts": "The blank only adds HfO₂ to HfO₂, which should shift nothing, yet its vacuum step lies 0.26 ± 0.05 V from that of the stack with no layer, for an unknown cause. So the zero of these shifts is unsure by about that much, and those from the blank were mostly more negative than the measured ones.", "threshold_shift_of_all_cells_V": {"mean": -1.33, "standard_error": 0.085, "cells": 128, "mean_from_the_stack_with_no_layer": -1.065}, "r2SCAN": {"vacuum_step_hafnia_less_silica_eV": 0.777, "slab_gap_eV": 3.383, "highest_filled_state_shares": {"O": 0.96, "Si": 0.0, "Hf": 0.04, "Ca": 0.0, "Ba": 0.0}, "lowest_empty_state_shares": {"O": 0.71, "Si": 0.25, "Hf": 0.0, "Ca": 0.01, "Ba": 0.03}, "threshold_shift_V": -2.191, "largest_force_left_eV_per_angstrom": 0.108, "dopants": {"Ba": {"effective_coordination_number": 5.73, "oxygen_bond_angstrom": 2.715, "share_of_its_oxygens_on_Si": 0.53, "share_of_its_oxygens_on_Hf": 0.5}, "Ca": {"effective_coordination_number": 3.94, "oxygen_bond_angstrom": 2.306, "share_of_its_oxygens_on_Si": 0.67, "share_of_its_oxygens_on_Hf": 0.44}}, "Si_O_Si_bridges": 42, "oxygens_on_one_Si": 12, "O_O_bonds": 0}, "structure_from_the_learned_potentials": {"cell_angstrom": [10.5, 10.5, 29.0], "elements": "O O O O O Si Si O Si Si Si O Si Si O O O Si O Si Si O O Si Si Si O O O O O Si O O O O O O O O Si O O O Si O O O O O O O O Si O O O Si Si O Si Si Si O Si O Si O O O O O Hf O O O Hf O Hf O O O O O O O Hf O O O Hf Hf O O O O Hf O O O O O O Hf Hf O Hf O Hf O O Hf O O Hf Hf O O Hf O Hf O Hf O Hf O Hf O O Hf O Hf O O Hf O O O O O O O Hf Hf O Ca Ba O O Ca O O Ba Ba O Ba O Ba O Ba", "tags": "1010110000001111001011010011000100110011101000010101110010110100101101102112222212121122122122212121111111122221112221122112111222121212212112111111111111111111", "positions_angstrom": [[1.044, 5.549, 13.91], [6.463, 9.793, 5.182], [9.697, 3.307, 12.596], [7.145, 3.904, 5.563], [7.967, 5.484, 12.255], [9.32, 0.759, 8.969], [5.062, 9.721, 6.02], [4.737, 3.018, 6.106], [2.286, 0.317, 6.1], [1.471, 7.931, 7.369], [6.609, 5.971, 8.455], [3.157, 4.156, 7.836], [2.096, 7.21, 10.33], [8.698, 4.053, 11.652], [1.257, 7.814, 9.024], [4.804, 2.294, 11.161], [5.326, 6.929, 8.081], [5.747, 4.28, 6.298], [5.009, 9.724, 11.901], [3.699, 2.698, 7.296], [3.452, 9.747, 11.3], [6.102, 2.536, 13.395], [3.79, 0.089, 5.464], [5.95, 3.122, 11.939], [8.681, 3.822, 6.131], [6.807, 9.943, 8.449], [9.828, 10.099, 9.917], [3.364, 0.363, 10.105], [4.597, 8.189, 5.91], [6.177, 4.528, 7.848], [0.676, 4.201, 8.475], [3.811, 1.898, 9.96], [8.748, 3.639, 7.751], [8.982, 10.395, 5.243], [7.388, 3.162, 11.192], [6.863, 5.974, 10.015], [1.889, 9.407, 6.811], [8.011, 6.479, 7.734], [9.787, 2.177, 9.657], [7.653, 0.77, 8.862], [2.178, 4.296, 9.11], [4.516, 2.015, 8.515], [7.764, 9.205, 12.209], [9.978, 0.842, 7.459], [9.97, 1.032, 5.843], [5.452, 10.163, 7.559], [8.366, 7.775, 5.42], [2.549, 2.994, 10.076], [2.732, 6.909, 7.116], [3.294, 8.254, 10.609], [0.962, 0.732, 5.236], [1.135, 7.136, 11.637], [10.304, 7.984, 13.74], [1.169, 7.106, 13.434], [9.45, 2.54, 5.484], [2.49, 1.681, 6.973], [6.046, 7.353, 12.0], [7.912, 9.303, 5.761], [6.376, 8.931, 11.488], [6.568, 9.041, 9.818], [9.066, 6.73, 6.475], [6.499, 5.868, 11.596], [4.341, 6.862, 6.771], [4.889, 5.607, 5.866], [6.924, 10.163, 16.667], [9.337, 5.275, 5.793], [9.749, 3.649, 9.009], [2.56, 7.667, 14.002], [0.046, 7.358, 6.805], [2.485, 5.66, 9.938], [9.334, 4.641, 10.234], [7.828, 9.237, 7.395], [9.533, 9.425, 22.278], [5.046, 6.004, 20.135], [9.586, 5.81, 20.226], [0.146, 0.675, 21.999], [6.865, 7.675, 23.369], [5.713, 2.425, 23.808], [4.274, 2.423, 22.289], [2.905, 9.416, 23.751], [9.525, 9.577, 20.159], [0.461, 5.925, 23.814], [9.756, 3.708, 17.815], [5.714, 5.928, 23.808], [0.755, 1.83, 14.702], [9.435, 2.311, 20.026], [6.866, 4.176, 23.374], [2.904, 5.92, 23.762], [0.504, 0.85, 17.747], [0.147, 4.173, 22.002], [9.531, 2.425, 22.281], [1.87, 7.718, 19.717], [2.868, 0.673, 21.803], [5.394, 4.173, 21.992], [2.905, 2.416, 23.767], [1.721, 9.622, 19.843], [9.532, 5.925, 22.277], [4.682, 4.21, 18.153], [0.462, 2.422, 23.818], [7.321, 7.621, 18.837], [3.539, 1.346, 17.995], [2.149, 3.407, 16.854], [5.4, 6.77, 17.124], [8.146, 2.445, 18.168], [6.459, 5.104, 16.701], [5.431, 4.708, 11.927], [8.974, 7.689, 19.727], [5.395, 7.671, 21.983], [4.276, 5.921, 22.288], [2.871, 7.661, 21.803], [8.152, 2.429, 23.746], [5.307, 7.728, 18.892], [8.109, 0.606, 17.322], [1.798, 5.061, 19.138], [1.614, 7.67, 23.388], [1.612, 4.17, 23.394], [8.121, 4.175, 21.789], [2.064, 9.956, 15.871], [2.928, 3.321, 18.673], [8.121, 0.679, 21.789], [6.862, 0.676, 23.372], [0.186, 7.594, 18.62], [0.499, 0.681, 19.689], [8.153, 9.426, 23.739], [0.067, 4.117, 19.547], [7.136, 3.013, 16.406], [4.941, 0.684, 19.245], [2.869, 4.163, 21.81], [0.463, 9.423, 23.815], [4.278, 9.421, 22.28], [4.633, 9.39, 20.132], [1.614, 0.671, 23.39], [1.435, 2.498, 19.822], [0.149, 7.676, 21.994], [5.795, 4.11, 19.78], [5.714, 9.425, 23.802], [8.153, 5.929, 23.741], [6.534, 1.997, 19.278], [8.124, 7.673, 21.786], [3.258, 7.616, 18.435], [4.325, 2.566, 20.193], [5.392, 0.675, 21.987], [1.956, 1.378, 16.258], [5.462, 2.404, 15.253], [3.587, 1.757, 14.923], [3.602, 9.706, 14.43], [10.341, 0.275, 12.712], [5.034, 4.39, 15.431], [2.441, 10.184, 12.437], [8.01, 7.595, 14.217], [5.95, 0.459, 15.622], [7.309, 4.467, 18.569], [3.028, 6.007, 16.341], [10.288, 9.15, 16.576], [7.685, 8.982, 15.876], [2.25, 3.354, 13.256], [5.87, 9.797, 17.922], [9.706, 4.025, 15.226], [7.829, 5.797, 15.512], [9.28, 7.721, 10.338]]}, "structure_after_r2SCAN": {"cell_angstrom": [10.5, 10.5, 29.0], "elements": "O O O O O Si Si O Si Si Si O Si Si O O O Si O Si Si O O Si Si Si O O O O O Si O O O O O O O O Si O O O Si O O O O O O O O Si O O O Si Si O Si Si Si O Si O Si O O O O O Hf O O O Hf O Hf O O O O O O O Hf O O O Hf Hf O O O O Hf O O O O O O Hf Hf O Hf O Hf O O Hf O O Hf Hf O O Hf O Hf O Hf O Hf O Hf O O Hf O Hf O O Hf O O O O O O O Hf Hf O Ca Ba O O Ca O O Ba Ba O Ba O Ba O Ba", "tags": "1010110000001111001011010011000100110011101000010101110010110100101101102112222212121122122122212121111111122221112221122112111222121212212112111111111111111111", "positions_angstrom": [[0.686, 5.758, 13.926], [6.463, 9.793, 5.182], [9.654, 3.391, 12.473], [7.145, 3.904, 5.563], [7.883, 5.505, 12.225], [9.311, 0.774, 8.969], [5.062, 9.721, 6.02], [4.737, 3.018, 6.106], [2.286, 0.317, 6.1], [1.471, 7.931, 7.369], [6.609, 5.971, 8.455], [3.157, 4.156, 7.836], [2.05, 7.21, 10.304], [8.612, 4.115, 11.57], [1.229, 7.823, 9.002], [4.777, 2.278, 11.129], [5.326, 6.929, 8.081], [5.747, 4.28, 6.298], [4.892, 9.766, 11.854], [3.699, 2.698, 7.296], [3.346, 9.768, 11.251], [6.041, 2.67, 13.353], [3.79, 0.089, 5.464], [5.875, 3.183, 11.878], [8.681, 3.822, 6.131], [6.807, 9.943, 8.449], [9.808, 10.106, 9.9], [3.307, 0.361, 10.03], [4.597, 8.189, 5.91], [6.177, 4.528, 7.848], [0.676, 4.201, 8.475], [3.774, 1.89, 9.946], [8.748, 3.639, 7.751], [8.982, 10.395, 5.243], [7.309, 3.216, 11.112], [6.841, 6.039, 10.008], [1.889, 9.407, 6.811], [8.011, 6.479, 7.734], [9.774, 2.197, 9.65], [7.647, 0.782, 8.836], [2.174, 4.299, 9.105], [4.516, 2.015, 8.515], [7.621, 9.359, 12.203], [9.978, 0.842, 7.459], [9.97, 1.032, 5.843], [5.452, 10.163, 7.559], [8.366, 7.775, 5.42], [2.523, 2.992, 10.054], [2.732, 6.909, 7.116], [3.237, 8.256, 10.592], [0.962, 0.732, 5.236], [1.066, 7.098, 11.578], [10.044, 8.15, 13.413], [0.924, 7.253, 13.341], [9.45, 2.54, 5.484], [2.49, 1.681, 6.973], [6.009, 7.414, 11.985], [7.912, 9.303, 5.761], [6.271, 9.009, 11.464], [6.512, 9.065, 9.802], [9.066, 6.73, 6.475], [6.423, 5.92, 11.572], [4.341, 6.862, 6.771], [4.889, 5.607, 5.866], [6.489, 10.365, 16.502], [9.337, 5.275, 5.793], [9.742, 3.669, 9.006], [2.296, 7.818, 13.929], [0.046, 7.358, 6.805], [2.475, 5.672, 9.911], [9.27, 4.703, 10.164], [7.828, 9.237, 7.395], [8.984, 9.668, 22.013], [4.538, 6.243, 19.867], [9.096, 6.053, 19.965], [-0.404, 0.918, 21.733], [6.315, 7.918, 23.104], [5.164, 2.668, 23.543], [3.724, 2.666, 22.023], [2.356, 9.66, 23.486], [9.036, 9.824, 19.876], [-0.088, 6.168, 23.549], [9.281, 3.947, 17.626], [5.164, 6.171, 23.543], [0.377, 2.067, 14.558], [8.948, 2.548, 19.797], [6.316, 4.419, 23.109], [2.354, 6.163, 23.497], [0.092, 1.089, 17.542], [-0.403, 4.416, 21.736], [8.981, 2.668, 22.016], [1.378, 7.936, 19.47], [2.319, 0.916, 21.538], [4.844, 4.416, 21.727], [2.355, 2.658, 23.502], [1.226, 9.836, 19.584], [8.982, 6.168, 22.012], [4.207, 4.442, 17.903], [-0.088, 2.665, 23.553], [6.831, 7.856, 18.584], [3.103, 1.563, 17.753], [1.704, 3.623, 16.592], [4.929, 6.991, 16.894], [7.676, 2.674, 18.009], [5.971, 5.318, 16.481], [5.336, 4.763, 11.82], [8.476, 7.926, 19.475], [4.846, 7.914, 21.718], [3.727, 6.164, 22.022], [2.322, 7.904, 21.537], [7.603, 2.672, 23.481], [4.812, 7.959, 18.664], [7.664, 0.84, 17.132], [1.321, 5.301, 18.863], [1.064, 7.913, 23.122], [1.062, 4.413, 23.129], [7.572, 4.418, 21.524], [1.555, 10.168, 15.554], [2.448, 3.567, 18.432], [7.572, 0.922, 21.524], [6.313, 0.919, 23.106], [-0.3, 7.81, 18.36], [0.044, 0.918, 19.498], [7.603, 9.669, 23.474], [-0.399, 4.366, 19.346], [6.674, 3.22, 16.24], [4.471, 0.919, 19.06], [2.319, 4.406, 21.545], [-0.087, 9.666, 23.55], [3.729, 9.664, 22.015], [4.108, 9.616, 19.883], [1.064, 0.914, 23.124], [0.96, 2.746, 19.582], [-0.4, 7.919, 21.728], [5.302, 4.348, 19.552], [5.164, 9.668, 23.536], [7.604, 6.172, 23.476], [6.048, 2.241, 19.08], [7.574, 7.916, 21.521], [2.763, 7.869, 18.179], [3.812, 2.81, 19.936], [4.842, 0.918, 21.721], [1.572, 1.567, 16.089], [5.091, 2.58, 15.087], [3.221, 1.902, 14.727], [3.347, 9.891, 14.413], [10.228, 0.399, 12.738], [4.585, 4.549, 15.167], [2.305, 10.23, 12.338], [7.712, 7.794, 14.142], [5.516, 0.602, 15.417], [6.818, 4.706, 18.351], [2.548, 6.204, 16.17], [9.825, 9.449, 16.459], [7.271, 9.172, 15.751], [1.945, 3.611, 13.23], [5.416, 10.038, 17.738], [9.288, 4.184, 15.092], [7.387, 5.974, 15.319], [9.233, 7.802, 10.569]]}, "run_times": ["melt and quench of 2 cells with the learned potential PET-MAD, 64 runs (160 atoms): 2,040 to 4,809 s each on 4 vCPUs (AMD EPYC, Intel Xeon).", "r²SCAN relaxation, 128 runs (160 atoms): 93 to 1,182 s each on 16 vCPUs (AMD EPYC, Intel Xeon).", "HSE06 single point, 4 runs (160 atoms): 399 to 710 s each on 16 vCPUs (AMD EPYC, Intel Xeon)."]}